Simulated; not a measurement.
{"material": "amorphous Hf₀.₈Sr₀.₂O₁.₈ on GaN", "family": "amorphous insulators on GaN and silicon carbide", "design": {"channel": "GaN", "host": "Hf", "guest": "Sr", "share": 0.2, "nitrogen": 0}, "what": "one periodic stack of amorphous Hf₀.₈Sr₀.₂O₁.₈ and GaN(0001), with two interfaces", "formula": "Ga120Hf28Sr7H18N120O72", "method": "Quenched from the melt with the learned potential PET-MAD, and partly relaxed in r²SCAN with the channel's inner planes held. The barriers use this stack's line-up, HSE06 edges for the channel, and dielectric-dependent PBE0 edges for the vibrating glass. The channel is two mirrored halves, whose backs are capped with hydrogen and face each other across a gap.", "check_against_measurements": {"summary": "Barriers for holes were compared with 18 photoemission values from three groups, mostly of simple oxides on GaN. A change of insulator within one group's values was 0.63 eV off, against 1.03 eV for predicting no change, but among the metal oxides alone it was hardly better than predicting no change. Barriers for electrons failed the same check (1.6 eV off, no better than no change), and oxynitrides, the interface's own dipole and the other properties are unchecked.", "properties": {"barrier for holes": {"bar": "missed, with an error in a change of 0.63 eV, where 0.5 was allowed and predicting no change gives 1.03", "least_change_taken_as_resolved": "0.65 eV"}}, "failed": {"barrier for electrons": "an error in a change of 1.63 eV, against a bar of 0.50 and 1.60 for predicting no change"}}, "known_limit": "Against 12 measured cases on GaN and SiC, ten of this method's conduction edges were within about 0.8 eV, as often high as low. MgO's was about 3 eV too low, and that of an oxide of Al and Ti 1.5 eV too high. So a change in the barrier for electrons between insulators was no better than predicting none.", "caveats": ["By our own rule, a cell is partly crystallised if its cations' strongest Bragg peak is over half a perfect crystal's. Glassy ones have 0.15 to 0.4 of it, and some lie between.", "The hybrid's gaps of these glasses can miss those of real films by about 2 eV either way. Silica's is 9.9 eV against a measured 8.9 (Afanas'ev and Stesmans, 2000), and MgO's barriers on GaN are 2.3 eV for holes and 0.1 for electrons, against a measured 1.2 and 2.8 (Supardan and colleagues, 2019)."], "against_photoemission": "This very pair wasn't compared. In the check's HfO₂ on GaN, the barrier for holes is 0.31 eV above the median of 2 series of measurements (whose values span 1.3 eV). This design may miss by another amount.", "quench_ps": 13.8, "partly_crystallised": false, "strongest_bragg_peak_of_the_cations": 0.261, "barriers_ev": {"electrons": 2.182, "holes": 1.002}, "r2scan_gap_at_one_k_point_ev": 2.428, "largest_force_left_ev_angstrom": 0.05, "structure_from_learned_potential": {"lattice_angstrom": [[9.567, 5.524, 0.0], [-9.567, 5.524, 0.0], [0.0, 0.0, 44.892]], "sites_fractional": [["Ga", 0.9987, 0.502, 0.6244], ["Ga", 0.1628, 0.8316, 0.6235], ["Ga", 0.0021, 0.0033, 0.625], ["Ga", 0.1593, 0.333, 0.6289], ["Ga", 0.3268, 0.6676, 0.6253], ["Ga", 0.3318, 0.1702, 0.6235], ["Ga", 0.4934, 0.5004, 0.6264], ["Ga", 0.6712, 0.8374, 0.625], ["Ga", 0.4982, 0.0004, 0.6173], ["Ga", 0.6574, 0.3344, 0.6256], ["Ga", 0.8299, 0.6685, 0.6278], ["Ga", 0.8321, 0.1677, 0.6244], ["N", 0.1631, 0.6675, 0.6094], ["N", 0.3306, 0.0004, 0.6099], ["N", 0.1653, 0.1708, 0.611], ["N", 0.3264, 0.5, 0.6121], ["N", 0.5003, 0.8333, 0.6111], ["N", 0.4961, 0.3363, 0.6099], ["N", 0.6629, 0.6654, 0.6117], ["N", 0.8356, 0.0024, 0.6101], ["N", 0.6633, 0.1703, 0.6107], ["N", 0.8282, 0.5005, 0.6121], ["N", 0.9958, 0.8323, 0.6109], ["N", 0.9976, 0.336, 0.6106], ["Ga", 0.1662, 0.6665, 0.5667], ["Ga", 0.3315, 0.0001, 0.566], ["Ga", 0.1659, 0.1678, 0.5675], ["Ga", 0.3317, 0.4988, 0.5683], ["Ga", 0.5002, 0.8312, 0.5665], ["Ga", 0.5, 0.3342, 0.567], ["Ga", 0.6662, 0.6654, 0.568], ["Ga", 0.8339, 0.0002, 0.5671], ["Ga", 0.6686, 0.1695, 0.5664], ["Ga", 0.8332, 0.501, 0.568], ["Ga", 0.9983, 0.8328, 0.5674], ["Ga", 0.0011, 0.3343, 0.5675], ["N", 0.0, 0.5, 0.5529], ["N", 0.1667, 0.8333, 0.5529], ["N", 0.0, 0.0, 0.5529], ["N", 0.1667, 0.3333, 0.5529], ["N", 0.3333, 0.6667, 0.5529], ["N", 0.3333, 0.1667, 0.5529], ["N", 0.5, 0.5, 0.5529], ["N", 0.6667, 0.8333, 0.5529], ["N", 0.5, 0.0, 0.5529], ["N", 0.6667, 0.3333, 0.5529], ["N", 0.8333, 0.6667, 0.5529], ["N", 0.8333, 0.1667, 0.5529], ["Ga", 0.0, 0.5, 0.5093], ["Ga", 0.1667, 0.8333, 0.5093], ["Ga", 0.0, 0.0, 0.5093], ["Ga", 0.1667, 0.3333, 0.5093], ["Ga", 0.3333, 0.6667, 0.5093], ["Ga", 0.3333, 0.1667, 0.5093], ["Ga", 0.5, 0.5, 0.5093], ["Ga", 0.6667, 0.8333, 0.5093], ["Ga", 0.5, 0.0, 0.5093], ["Ga", 0.6667, 0.3333, 0.5093], ["Ga", 0.8333, 0.6667, 0.5093], ["Ga", 0.8333, 0.1667, 0.5093], ["N", 0.1667, 0.6667, 0.495], ["N", 0.3333, 1.0, 0.495], ["N", 0.1667, 0.1667, 0.495], ["N", 0.3333, 0.5, 0.495], ["N", 0.5, 0.8333, 0.495], ["N", 0.5, 0.3333, 0.495], ["N", 0.6667, 0.6667, 0.495], ["N", 0.8333, 1.0, 0.495], ["N", 0.6667, 0.1667, 0.495], ["N", 0.8333, 0.5, 0.495], ["N", 0.0, 0.8333, 0.495], ["N", 1.0, 0.3333, 0.495], ["Ga", 0.1667, 0.6667, 0.4514], ["Ga", 0.3333, 1.0, 0.4514], ["Ga", 0.1667, 0.1667, 0.4514], ["Ga", 0.3333, 0.5, 0.4514], ["Ga", 0.5, 0.8333, 0.4514], ["Ga", 0.5, 0.3333, 0.4514], ["Ga", 0.6667, 0.6667, 0.4514], ["Ga", 0.8333, 1.0, 0.4514], ["Ga", 0.6667, 0.1667, 0.4514], ["Ga", 0.8333, 0.5, 0.4514], ["Ga", 0.0, 0.8333, 0.4514], ["Ga", 1.0, 0.3333, 0.4514], ["N", 0.0, 0.5, 0.4372], ["N", 0.1667, 0.8333, 0.4372], ["N", 0.0, 0.0, 0.4372], ["N", 0.1667, 0.3333, 0.4372], ["N", 0.3333, 0.6667, 0.4372], ["N", 0.3333, 0.1667, 0.4372], ["N", 0.5, 0.5, 0.4372], ["N", 0.6667, 0.8333, 0.4372], ["N", 0.5, 0.0, 0.4372], ["N", 0.6667, 0.3333, 0.4372], ["N", 0.8333, 0.6667, 0.4372], ["N", 0.8333, 0.1667, 0.4372], ["Ga", 0.0, 0.5, 0.3936], ["Ga", 0.1667, 0.8333, 0.3936], ["Ga", 0.0, 0.0, 0.3936], ["Ga", 0.1667, 0.3333, 0.3936], ["Ga", 0.3333, 0.6667, 0.3936], ["Ga", 0.3333, 0.1667, 0.3936], ["Ga", 0.5, 0.5, 0.3936], ["Ga", 0.6667, 0.8333, 0.3936], ["Ga", 0.5, 0.0, 0.3936], ["Ga", 0.6667, 0.3333, 0.3936], ["Ga", 0.8333, 0.6667, 0.3936], ["Ga", 0.8333, 0.1667, 0.3936], ["N", 0.1667, 0.6667, 0.3793], ["N", 0.3333, 1.0, 0.3793], ["N", 0.1667, 0.1667, 0.3793], ["N", 0.3333, 0.5, 0.3793], ["N", 0.5, 0.8333, 0.3793], ["N", 0.5, 0.3333, 0.3793], ["N", 0.6667, 0.6667, 0.3793], ["N", 0.8333, 1.0, 0.3793], ["N", 0.6667, 0.1667, 0.3793], ["N", 0.8333, 0.5, 0.3793], ["N", 0.0, 0.8333, 0.3793], ["N", 1.0, 0.3333, 0.3793], ["H", 0.3333, 1.0, 0.3566], ["H", 0.1667, 0.1667, 0.3566], ["H", 0.3333, 0.5, 0.3566], ["H", 0.5, 0.8333, 0.3566], ["H", 0.6667, 0.6667, 0.3566], ["H", 0.6667, 0.1667, 0.3566], ["H", 0.8333, 0.5, 0.3566], ["H", 0.0, 0.8333, 0.3566], ["H", 1.0, 0.3333, 0.3566], ["Ga", 0.0064, 0.5057, 0.0008], ["Ga", 0.1782, 0.8426, 0.0042], ["Ga", 0.9984, 0.9916, 0.002], ["Ga", 0.1715, 0.34, 0.0037], ["Ga", 0.3422, 0.6694, 0.997], ["Ga", 0.3277, 0.1671, 0.9991], ["Ga", 0.5048, 0.5, 0.0007], ["Ga", 0.6723, 0.8358, 0.9999], ["Ga", 0.503, 0.0043, 0.9979], ["Ga", 0.6744, 0.3357, 0.9985], ["Ga", 0.8405, 0.6683, 0.0009], ["Ga", 0.8509, 0.1687, 0.9976], ["N", 0.178, 0.6716, 0.0142], ["N", 0.3443, 0.0114, 0.0152], ["N", 0.1635, 0.1658, 0.0149], ["N", 0.3419, 0.5059, 0.0149], ["N", 0.5046, 0.8378, 0.0126], ["N", 0.502, 0.3304, 0.0129], ["N", 0.6714, 0.6678, 0.0137], ["N", 0.8362, 0.0002, 0.0149], ["N", 0.6771, 0.1678, 0.0109], ["N", 0.8363, 0.5008, 0.0148], ["N", 0.0052, 0.8319, 0.0165], ["N", 0.0038, 0.3388, 0.0151], ["Ga", 0.1688, 0.6665, 0.0578], ["Ga", 0.336, 0.0025, 0.0583], ["Ga", 0.1666, 0.1662, 0.0583], ["Ga", 0.3351, 0.5021, 0.0582], ["Ga", 0.5002, 0.8339, 0.0568], ["Ga", 0.5003, 0.3326, 0.0571], ["Ga", 0.6675, 0.6671, 0.0577], ["Ga", 0.8333, 0.0005, 0.058], ["Ga", 0.6682, 0.1667, 0.0563], ["Ga", 0.8336, 0.5, 0.0579], ["Ga", 0.0002, 0.833, 0.0591], ["Ga", 0.9992, 0.3335, 0.0582], ["N", 0.0, 0.5, 0.0721], ["N", 0.1667, 0.8333, 0.0721], ["N", 0.0, 0.0, 0.0721], ["N", 0.1667, 0.3333, 0.0721], ["N", 0.3333, 0.6667, 0.0721], ["N", 0.3333, 0.1667, 0.0721], ["N", 0.5, 0.5, 0.0721], ["N", 0.6667, 0.8333, 0.0721], ["N", 0.5, 0.0, 0.0721], ["N", 0.6667, 0.3333, 0.0721], ["N", 0.8333, 0.6667, 0.0721], ["N", 0.8333, 0.1667, 0.0721], ["Ga", 0.0, 0.5, 0.1157], ["Ga", 0.1667, 0.8333, 0.1157], ["Ga", 0.0, 0.0, 0.1157], ["Ga", 0.1667, 0.3333, 0.1157], ["Ga", 0.3333, 0.6667, 0.1157], ["Ga", 0.3333, 0.1667, 0.1157], ["Ga", 0.5, 0.5, 0.1157], ["Ga", 0.6667, 0.8333, 0.1157], ["Ga", 0.5, 0.0, 0.1157], ["Ga", 0.6667, 0.3333, 0.1157], ["Ga", 0.8333, 0.6667, 0.1157], ["Ga", 0.8333, 0.1667, 0.1157], ["N", 0.1667, 0.6667, 0.13], ["N", 0.3333, 1.0, 0.13], ["N", 0.1667, 0.1667, 0.13], ["N", 0.3333, 0.5, 0.13], ["N", 0.5, 0.8333, 0.13], ["N", 0.5, 0.3333, 0.13], ["N", 0.6667, 0.6667, 0.13], ["N", 0.8333, 1.0, 0.13], ["N", 0.6667, 0.1667, 0.13], ["N", 0.8333, 0.5, 0.13], ["N", 0.0, 0.8333, 0.13], ["N", 1.0, 0.3333, 0.13], ["Ga", 0.1667, 0.6667, 0.1736], ["Ga", 0.3333, 1.0, 0.1736], ["Ga", 0.1667, 0.1667, 0.1736], ["Ga", 0.3333, 0.5, 0.1736], ["Ga", 0.5, 0.8333, 0.1736], ["Ga", 0.5, 0.3333, 0.1736], ["Ga", 0.6667, 0.6667, 0.1736], ["Ga", 0.8333, 1.0, 0.1736], ["Ga", 0.6667, 0.1667, 0.1736], ["Ga", 0.8333, 0.5, 0.1736], ["Ga", 0.0, 0.8333, 0.1736], ["Ga", 1.0, 0.3333, 0.1736], ["N", 0.0, 0.5, 0.1878], ["N", 0.1667, 0.8333, 0.1878], ["N", 0.0, 0.0, 0.1878], ["N", 0.1667, 0.3333, 0.1878], ["N", 0.3333, 0.6667, 0.1878], ["N", 0.3333, 0.1667, 0.1878], ["N", 0.5, 0.5, 0.1878], ["N", 0.6667, 0.8333, 0.1878], ["N", 0.5, 0.0, 0.1878], ["N", 0.6667, 0.3333, 0.1878], ["N", 0.8333, 0.6667, 0.1878], ["N", 0.8333, 0.1667, 0.1878], ["Ga", 0.0, 0.5, 0.2314], ["Ga", 0.1667, 0.8333, 0.2314], ["Ga", 0.0, 0.0, 0.2314], ["Ga", 0.1667, 0.3333, 0.2314], ["Ga", 0.3333, 0.6667, 0.2314], ["Ga", 0.3333, 0.1667, 0.2314], ["Ga", 0.5, 0.5, 0.2314], ["Ga", 0.6667, 0.8333, 0.2314], ["Ga", 0.5, 0.0, 0.2314], ["Ga", 0.6667, 0.3333, 0.2314], ["Ga", 0.8333, 0.6667, 0.2314], ["Ga", 0.8333, 0.1667, 0.2314], ["N", 0.1667, 0.6667, 0.2457], ["N", 0.3333, 1.0, 0.2457], ["N", 0.1667, 0.1667, 0.2457], ["N", 0.3333, 0.5, 0.2457], ["N", 0.5, 0.8333, 0.2457], ["N", 0.5, 0.3333, 0.2457], ["N", 0.6667, 0.6667, 0.2457], ["N", 0.8333, 1.0, 0.2457], ["N", 0.6667, 0.1667, 0.2457], ["N", 0.8333, 0.5, 0.2457], ["N", 0.0, 0.8333, 0.2457], ["N", 1.0, 0.3333, 0.2457], ["H", 0.3333, 1.0, 0.2684], ["H", 0.1667, 0.1667, 0.2684], ["H", 0.3333, 0.5, 0.2684], ["H", 0.5, 0.8333, 0.2684], ["H", 0.6667, 0.6667, 0.2684], ["H", 0.6667, 0.1667, 0.2684], ["H", 0.8333, 0.5, 0.2684], ["H", 0.0, 0.8333, 0.2684], ["H", 1.0, 0.3333, 0.2684], ["Hf", 0.6411, 0.5717, 0.7491], ["O", 0.1772, 0.8431, 0.6646], ["O", 0.4079, 0.4585, 0.8481], ["O", 0.3272, 0.6226, 0.7849], ["O", 0.9965, 0.8098, 0.9084], ["Hf", 0.8581, 0.3507, 0.8429], ["O", 0.9486, 0.0139, 0.9061], ["O", 0.1951, 0.873, 0.9637], ["O", 0.4601, 0.8135, 0.8896], ["Hf", 0.1877, 0.9968, 0.691], ["O", 0.1928, 0.1777, 0.8472], ["O", 0.0769, 0.9217, 0.7799], ["O", 0.6995, 0.7365, 0.7231], ["O", 0.565, 0.9342, 0.73], ["Hf", 0.1585, 0.596, 0.8115], ["O", 0.027, 0.3949, 0.808], ["O", 0.0883, 0.6567, 0.779], ["O", 0.7565, 0.6017, 0.908], ["O", 0.0015, 0.5284, 0.6656], ["O", 0.0609, 0.6059, 0.8494], ["O", 0.6578, 0.8455, 0.7797], ["O", 0.0869, 0.3282, 0.736], ["O", 0.6377, 0.3495, 0.6668], ["Hf", 0.8223, 0.4788, 0.6905], ["O", 0.9632, 0.2583, 0.8574], ["O", 0.9252, 0.1845, 0.9589], ["O", 0.4828, 0.2423, 0.9118], ["O", 0.0451, 0.5949, 0.9046], ["Sr", 0.8825, 0.4062, 0.7628], ["Hf", 0.0378, 0.774, 0.7522], ["Hf", 0.241, 0.6968, 0.8826], ["Hf", 0.338, 0.0373, 0.9311], ["O", 0.374, 0.6625, 0.9557], ["Hf", 0.0537, 0.9836, 0.8716], ["O", 0.4509, 0.2212, 0.7844], ["Hf", 0.4897, 0.6451, 0.873], ["O", 0.8682, 0.6896, 0.9598], ["O", 0.0206, 0.9919, 0.6663], ["Hf", 0.0445, 0.2074, 0.822], ["O", 0.4741, 0.2565, 0.8422], ["Hf", 0.4935, 0.7887, 0.806], ["O", 0.3392, 0.1652, 0.6644], ["Hf", 0.2678, 0.4756, 0.75], ["O", 0.6891, 0.1618, 0.8438], ["O", 0.3189, 0.1597, 0.7186], ["Hf", 0.3345, 0.4796, 0.9337], ["O", 0.1191, 0.31, 0.6687], ["Hf", 0.7311, 0.0179, 0.7541], ["O", 0.6492, 0.4338, 0.7205], ["Hf", 0.0786, 0.1551, 0.9413], ["Hf", 0.411, 0.3518, 0.8092], ["O", 0.6832, 0.1575, 0.771], ["O", 0.541, 0.5259, 0.788], ["O", 0.8012, 0.4212, 0.8774], ["O", 0.692, 0.0603, 0.9167], ["Hf", 0.9548, 0.2394, 0.6957], ["Hf", 0.5797, 0.1793, 0.81], ["O", 0.8178, 0.1603, 0.6639], ["Hf", 0.9139, 0.6323, 0.8788], ["O", 0.2887, 0.5572, 0.8966], ["O", 0.6943, 0.8428, 0.6653], ["Hf", 0.5571, 0.8819, 0.9304], ["Hf", 0.8421, 0.8527, 0.692], ["O", 0.7537, 0.3752, 0.8089], ["O", 0.425, 0.4685, 0.7289], ["O", 0.8479, 0.3321, 0.7105], ["O", 0.6555, 0.7749, 0.9035], ["O", 0.016, 0.5322, 0.9606], ["O", 0.9823, 0.9653, 0.9609], ["Sr", 0.4292, 0.0339, 0.7484], ["O", 0.222, 0.8595, 0.7204], ["O", 0.3296, 0.6908, 0.8412], ["O", 0.2756, 0.1436, 0.9581], ["O", 0.8335, 0.6539, 0.7653], ["O", 0.9349, 0.0141, 0.8421], ["O", 0.4767, 0.4795, 0.9019], ["Sr", 0.7433, 0.006, 0.869], ["O", 0.8328, 0.6742, 0.6701], ["Sr", 0.493, 0.7206, 0.6991], ["O", 0.4672, 0.4806, 0.6671], ["Hf", 0.362, 0.2773, 0.8772], ["O", 0.607, 0.7717, 0.8396], ["O", 0.5021, 0.4852, 0.9586], ["Hf", 0.1658, 0.6816, 0.6935], ["O", 0.2284, 0.3171, 0.7905], ["O", 0.4737, 0.9551, 0.8036], ["O", 0.2557, 0.6117, 0.723], ["O", 0.9769, 0.6136, 0.7184], ["Hf", 0.6079, 0.4331, 0.9293], ["Hf", 0.8264, 0.8144, 0.9301], ["O", 0.8726, 0.0508, 0.7187], ["Sr", 0.1035, 0.1191, 0.7529], ["O", 0.6926, 0.3578, 0.9574], ["Hf", 0.057, 0.7112, 0.9409], ["O", 0.9225, 0.1014, 0.7871], ["O", 0.3136, 0.6934, 0.6649], ["O", 0.2554, 0.8389, 0.9126], ["O", 0.1937, 0.3502, 0.9629], ["O", 0.0158, 0.9045, 0.7191], ["O", 0.4779, 0.9931, 0.9557], ["Hf", 0.4644, 0.338, 0.6933], ["O", 0.2161, 0.2849, 0.9097], ["Sr", 0.8573, 0.3166, 0.9254], ["Sr", 0.8486, 0.8283, 0.8062], ["O", 0.2446, 0.0632, 0.8929], ["O", 0.9593, 0.7926, 0.8517], ["O", 0.6868, 0.8423, 0.9585]]}, "structure_after_r2scan": {"lattice_angstrom": [[9.567, 5.524, 0.0], [-9.567, 5.524, 0.0], [0.0, 0.0, 44.892]], "sites_fractional": [["Ga", 0.9978, 0.5002, 0.6243], ["Ga", 0.1622, 0.8298, 0.6237], ["Ga", 0.0013, 0.0014, 0.6254], ["Ga", 0.1582, 0.3311, 0.6288], ["Ga", 0.3262, 0.6659, 0.6254], ["Ga", 0.3311, 0.168, 0.6236], ["Ga", 0.4927, 0.4978, 0.6264], ["Ga", 0.6705, 0.8353, 0.6252], ["Ga", 0.4978, 0.9992, 0.6178], ["Ga", 0.6571, 0.3325, 0.6255], ["Ga", 0.8292, 0.6664, 0.6279], ["Ga", 0.8312, 0.1654, 0.6245], ["N", 0.1626, 0.6659, 0.6094], ["N", 0.33, 0.9986, 0.6099], ["N", 0.1645, 0.1688, 0.6111], ["N", 0.326, 0.4983, 0.6121], ["N", 0.4999, 0.8321, 0.6112], ["N", 0.4953, 0.3342, 0.6099], ["N", 0.6624, 0.6634, 0.6117], ["N", 0.835, 0.0003, 0.6102], ["N", 0.663, 0.1687, 0.6106], ["N", 0.8277, 0.499, 0.6119], ["N", 0.9954, 0.8309, 0.6111], ["N", 0.9966, 0.334, 0.6106], ["Ga", 0.1661, 0.6662, 0.5668], ["Ga", 0.3314, 1.0, 0.5662], ["Ga", 0.1657, 0.1677, 0.5677], ["Ga", 0.3317, 0.4986, 0.5684], ["Ga", 0.5002, 0.8312, 0.5668], ["Ga", 0.4998, 0.3342, 0.5671], ["Ga", 0.6663, 0.6654, 0.5681], ["Ga", 0.8341, 0.0, 0.5673], ["Ga", 0.6683, 0.1691, 0.5666], ["Ga", 0.8329, 0.5008, 0.568], ["Ga", 0.9982, 0.8326, 0.5676], ["Ga", 0.0008, 0.334, 0.5676], ["N", 0.0, 0.5, 0.5529], ["N", 0.1667, 0.8333, 0.5529], ["N", 0.0, 0.0, 0.5529], ["N", 0.1667, 0.3333, 0.5529], ["N", 0.3333, 0.6667, 0.5529], ["N", 0.3333, 0.1667, 0.5529], ["N", 0.5, 0.5, 0.5529], ["N", 0.6667, 0.8333, 0.5529], ["N", 0.5, 0.0, 0.5529], ["N", 0.6667, 0.3333, 0.5529], ["N", 0.8333, 0.6667, 0.5529], ["N", 0.8333, 0.1667, 0.5529], ["Ga", 0.0, 0.5, 0.5093], ["Ga", 0.1667, 0.8333, 0.5093], ["Ga", 0.0, 0.0, 0.5093], ["Ga", 0.1667, 0.3333, 0.5093], ["Ga", 0.3333, 0.6667, 0.5093], ["Ga", 0.3333, 0.1667, 0.5093], ["Ga", 0.5, 0.5, 0.5093], ["Ga", 0.6667, 0.8333, 0.5093], ["Ga", 0.5, 0.0, 0.5093], ["Ga", 0.6667, 0.3333, 0.5093], ["Ga", 0.8333, 0.6667, 0.5093], ["Ga", 0.8333, 0.1667, 0.5093], ["N", 0.1667, 0.6667, 0.495], ["N", 0.3333, 1.0, 0.495], ["N", 0.1667, 0.1667, 0.495], ["N", 0.3333, 0.5, 0.495], ["N", 0.5, 0.8333, 0.495], ["N", 0.5, 0.3333, 0.495], ["N", 0.6667, 0.6667, 0.495], ["N", 0.8333, 1.0, 0.495], ["N", 0.6667, 0.1667, 0.495], ["N", 0.8333, 0.5, 0.495], ["N", 0.0, 0.8333, 0.495], ["N", 1.0, 0.3333, 0.495], ["Ga", 0.1667, 0.6667, 0.4514], ["Ga", 0.3333, 1.0, 0.4514], ["Ga", 0.1667, 0.1667, 0.4514], ["Ga", 0.3333, 0.5, 0.4514], ["Ga", 0.5, 0.8333, 0.4514], ["Ga", 0.5, 0.3333, 0.4514], ["Ga", 0.6667, 0.6667, 0.4514], ["Ga", 0.8333, 1.0, 0.4514], ["Ga", 0.6667, 0.1667, 0.4514], ["Ga", 0.8333, 0.5, 0.4514], ["Ga", 0.0, 0.8333, 0.4514], ["Ga", 1.0, 0.3333, 0.4514], ["N", 0.0, 0.5, 0.4372], ["N", 0.1667, 0.8333, 0.4372], ["N", 0.0, 0.0, 0.4372], ["N", 0.1667, 0.3333, 0.4372], ["N", 0.3333, 0.6667, 0.4372], ["N", 0.3333, 0.1667, 0.4372], ["N", 0.5, 0.5, 0.4372], ["N", 0.6667, 0.8333, 0.4372], ["N", 0.5, 0.0, 0.4372], ["N", 0.6667, 0.3333, 0.4372], ["N", 0.8333, 0.6667, 0.4372], ["N", 0.8333, 0.1667, 0.4372], ["Ga", 0.0, 0.5, 0.3936], ["Ga", 0.1667, 0.8333, 0.3936], ["Ga", 0.0, 0.0, 0.3936], ["Ga", 0.1667, 0.3333, 0.3936], ["Ga", 0.3333, 0.6667, 0.3936], ["Ga", 0.3333, 0.1667, 0.3936], ["Ga", 0.5, 0.5, 0.3936], ["Ga", 0.6667, 0.8333, 0.3936], ["Ga", 0.5, 0.0, 0.3936], ["Ga", 0.6667, 0.3333, 0.3936], ["Ga", 0.8333, 0.6667, 0.3936], ["Ga", 0.8333, 0.1667, 0.3936], ["N", 0.1667, 0.6667, 0.3793], ["N", 0.3333, 1.0, 0.3793], ["N", 0.1667, 0.1667, 0.3793], ["N", 0.3333, 0.5, 0.3793], ["N", 0.5, 0.8333, 0.3793], ["N", 0.5, 0.3333, 0.3793], ["N", 0.6667, 0.6667, 0.3793], ["N", 0.8333, 1.0, 0.3793], ["N", 0.6667, 0.1667, 0.3793], ["N", 0.8333, 0.5, 0.3793], ["N", 0.0, 0.8333, 0.3793], ["N", 1.0, 0.3333, 0.3793], ["H", 0.3333, 1.0, 0.3566], ["H", 0.1667, 0.1667, 0.3566], ["H", 0.3333, 0.5, 0.3566], ["H", 0.5, 0.8333, 0.3566], ["H", 0.6667, 0.6667, 0.3566], ["H", 0.6667, 0.1667, 0.3566], ["H", 0.8333, 0.5, 0.3566], ["H", 0.0, 0.8333, 0.3566], ["H", 1.0, 0.3333, 0.3566], ["Ga", 0.0044, 0.5041, 0.0007], ["Ga", 0.1759, 0.8405, 0.0038], ["Ga", 0.9974, 0.9904, 0.0018], ["Ga", 0.1695, 0.3375, 0.0036], ["Ga", 0.3404, 0.6672, 0.997], ["Ga", 0.3265, 0.1649, 0.999], ["Ga", 0.5029, 0.4978, 0.0005], ["Ga", 0.6707, 0.8344, 0.9997], ["Ga", 0.5009, 0.0018, 0.9978], ["Ga", 0.6722, 0.3343, 0.9986], ["Ga", 0.8388, 0.6669, 0.0008], ["Ga", 0.8483, 0.1672, 0.9976], ["N", 0.1765, 0.6703, 0.0141], ["N", 0.3424, 0.0089, 0.015], ["N", 0.1626, 0.1642, 0.0149], ["N", 0.3401, 0.5037, 0.0147], ["N", 0.5031, 0.8358, 0.0127], ["N", 0.5003, 0.3289, 0.0131], ["N", 0.6696, 0.6663, 0.0136], ["N", 0.835, 0.9988, 0.0148], ["N", 0.675, 0.1661, 0.0111], ["N", 0.8346, 0.4996, 0.0148], ["N", 0.0037, 0.8306, 0.0164], ["N", 0.0024, 0.3372, 0.015], ["Ga", 0.1686, 0.6665, 0.0576], ["Ga", 0.3358, 0.0023, 0.0581], ["Ga", 0.1663, 0.1659, 0.0581], ["Ga", 0.3349, 0.5018, 0.058], ["Ga", 0.4998, 0.8336, 0.0567], ["Ga", 0.5001, 0.3323, 0.0571], ["Ga", 0.6672, 0.6669, 0.0575], ["Ga", 0.8332, 0.0004, 0.0578], ["Ga", 0.668, 0.1663, 0.0562], ["Ga", 0.8333, 0.4999, 0.0578], ["Ga", 1.0, 0.8328, 0.0589], ["Ga", 0.9992, 0.3335, 0.0581], ["N", 0.0, 0.5, 0.0721], ["N", 0.1667, 0.8333, 0.0721], ["N", 0.0, 0.0, 0.0721], ["N", 0.1667, 0.3333, 0.0721], ["N", 0.3333, 0.6667, 0.0721], ["N", 0.3333, 0.1667, 0.0721], ["N", 0.5, 0.5, 0.0721], ["N", 0.6667, 0.8333, 0.0721], ["N", 0.5, 0.0, 0.0721], ["N", 0.6667, 0.3333, 0.0721], ["N", 0.8333, 0.6667, 0.0721], ["N", 0.8333, 0.1667, 0.0721], ["Ga", 0.0, 0.5, 0.1157], ["Ga", 0.1667, 0.8333, 0.1157], ["Ga", 0.0, 0.0, 0.1157], ["Ga", 0.1667, 0.3333, 0.1157], ["Ga", 0.3333, 0.6667, 0.1157], ["Ga", 0.3333, 0.1667, 0.1157], ["Ga", 0.5, 0.5, 0.1157], ["Ga", 0.6667, 0.8333, 0.1157], ["Ga", 0.5, 0.0, 0.1157], ["Ga", 0.6667, 0.3333, 0.1157], ["Ga", 0.8333, 0.6667, 0.1157], ["Ga", 0.8333, 0.1667, 0.1157], ["N", 0.1667, 0.6667, 0.13], ["N", 0.3333, 1.0, 0.13], ["N", 0.1667, 0.1667, 0.13], ["N", 0.3333, 0.5, 0.13], ["N", 0.5, 0.8333, 0.13], ["N", 0.5, 0.3333, 0.13], ["N", 0.6667, 0.6667, 0.13], ["N", 0.8333, 1.0, 0.13], ["N", 0.6667, 0.1667, 0.13], ["N", 0.8333, 0.5, 0.13], ["N", 0.0, 0.8333, 0.13], ["N", 1.0, 0.3333, 0.13], ["Ga", 0.1667, 0.6667, 0.1736], ["Ga", 0.3333, 1.0, 0.1736], ["Ga", 0.1667, 0.1667, 0.1736], ["Ga", 0.3333, 0.5, 0.1736], ["Ga", 0.5, 0.8333, 0.1736], ["Ga", 0.5, 0.3333, 0.1736], ["Ga", 0.6667, 0.6667, 0.1736], ["Ga", 0.8333, 1.0, 0.1736], ["Ga", 0.6667, 0.1667, 0.1736], ["Ga", 0.8333, 0.5, 0.1736], ["Ga", 0.0, 0.8333, 0.1736], ["Ga", 1.0, 0.3333, 0.1736], ["N", 0.0, 0.5, 0.1878], ["N", 0.1667, 0.8333, 0.1878], ["N", 0.0, 0.0, 0.1878], ["N", 0.1667, 0.3333, 0.1878], ["N", 0.3333, 0.6667, 0.1878], ["N", 0.3333, 0.1667, 0.1878], ["N", 0.5, 0.5, 0.1878], ["N", 0.6667, 0.8333, 0.1878], ["N", 0.5, 0.0, 0.1878], ["N", 0.6667, 0.3333, 0.1878], ["N", 0.8333, 0.6667, 0.1878], ["N", 0.8333, 0.1667, 0.1878], ["Ga", 0.0, 0.5, 0.2314], ["Ga", 0.1667, 0.8333, 0.2314], ["Ga", 0.0, 0.0, 0.2314], ["Ga", 0.1667, 0.3333, 0.2314], ["Ga", 0.3333, 0.6667, 0.2314], ["Ga", 0.3333, 0.1667, 0.2314], ["Ga", 0.5, 0.5, 0.2314], ["Ga", 0.6667, 0.8333, 0.2314], ["Ga", 0.5, 0.0, 0.2314], ["Ga", 0.6667, 0.3333, 0.2314], ["Ga", 0.8333, 0.6667, 0.2314], ["Ga", 0.8333, 0.1667, 0.2314], ["N", 0.1667, 0.6667, 0.2457], ["N", 0.3333, 1.0, 0.2457], ["N", 0.1667, 0.1667, 0.2457], ["N", 0.3333, 0.5, 0.2457], ["N", 0.5, 0.8333, 0.2457], ["N", 0.5, 0.3333, 0.2457], ["N", 0.6667, 0.6667, 0.2457], ["N", 0.8333, 1.0, 0.2457], ["N", 0.6667, 0.1667, 0.2457], ["N", 0.8333, 0.5, 0.2457], ["N", 0.0, 0.8333, 0.2457], ["N", 1.0, 0.3333, 0.2457], ["H", 0.3333, 1.0, 0.2684], ["H", 0.1667, 0.1667, 0.2684], ["H", 0.3333, 0.5, 0.2684], ["H", 0.5, 0.8333, 0.2684], ["H", 0.6667, 0.6667, 0.2684], ["H", 0.6667, 0.1667, 0.2684], ["H", 0.8333, 0.5, 0.2684], ["H", 0.0, 0.8333, 0.2684], ["H", 1.0, 0.3333, 0.2684], ["Hf", 0.6363, 0.5614, 0.749], ["O", 0.1754, 0.8381, 0.6646], ["O", 0.4017, 0.4473, 0.8479], ["O", 0.3191, 0.609, 0.7847], ["O", 0.9885, 0.8022, 0.908], ["Hf", 0.8471, 0.3386, 0.8426], ["O", 0.9388, 0.0059, 0.9059], ["O", 0.1889, 0.8686, 0.9633], ["O", 0.4537, 0.8055, 0.889], ["Hf", 0.1844, 0.9898, 0.6913], ["O", 0.1823, 0.1683, 0.8476], ["O", 0.0673, 0.9086, 0.7804], ["O", 0.6968, 0.7269, 0.7231], ["O", 0.5615, 0.9249, 0.7293], ["Hf", 0.151, 0.5824, 0.8117], ["O", 0.0159, 0.3825, 0.8081], ["O", 0.0832, 0.6452, 0.7792], ["O", 0.7511, 0.5931, 0.9082], ["O", 0.9991, 0.524, 0.6653], ["O", 0.056, 0.5997, 0.849], ["O", 0.6483, 0.8331, 0.7794], ["O", 0.0849, 0.3168, 0.7353], ["O", 0.6367, 0.3436, 0.6665], ["Hf", 0.8205, 0.4727, 0.6905], ["O", 0.9517, 0.2457, 0.8574], ["O", 0.9165, 0.1794, 0.9587], ["O", 0.4774, 0.2344, 0.9113], ["O", 0.0398, 0.5881, 0.9043], ["Sr", 0.8708, 0.3968, 0.7629], ["Hf", 0.0327, 0.7633, 0.7527], ["Hf", 0.2353, 0.6894, 0.8823], ["Hf", 0.3326, 0.0316, 0.931], ["O", 0.3702, 0.6572, 0.9558], ["Hf", 0.0444, 0.9739, 0.8715], ["O", 0.4414, 0.2085, 0.7842], ["Hf", 0.4808, 0.6341, 0.8726], ["O", 0.8632, 0.6858, 0.9598], ["O", 0.0183, 0.9876, 0.6666], ["Hf", 0.0345, 0.196, 0.822], ["O", 0.4625, 0.2419, 0.8421], ["Hf", 0.4845, 0.7744, 0.8059], ["O", 0.3369, 0.1589, 0.6643], ["Hf", 0.2633, 0.4653, 0.7495], ["O", 0.6783, 0.1514, 0.8444], ["O", 0.3156, 0.1528, 0.7188], ["Hf", 0.328, 0.4721, 0.9338], ["O", 0.1164, 0.3074, 0.6684], ["Hf", 0.7253, 0.0073, 0.7543], ["O", 0.6469, 0.4252, 0.7204], ["Hf", 0.0684, 0.1492, 0.9406], ["Hf", 0.4035, 0.3407, 0.8089], ["O", 0.6754, 0.1453, 0.7711], ["O", 0.5354, 0.5148, 0.7878], ["O", 0.7944, 0.4131, 0.8771], ["O", 0.6821, 0.0508, 0.9161], ["Hf", 0.9516, 0.231, 0.6957], ["Hf", 0.5677, 0.165, 0.8104], ["O", 0.814, 0.1532, 0.6638], ["Hf", 0.9087, 0.6237, 0.8785], ["O", 0.2815, 0.5494, 0.8968], ["O", 0.6923, 0.8363, 0.6654], ["Hf", 0.5485, 0.8725, 0.9301], ["Hf", 0.8391, 0.8461, 0.6924], ["O", 0.7413, 0.3613, 0.8089], ["O", 0.4218, 0.46, 0.7283], ["O", 0.8481, 0.3265, 0.7103], ["O", 0.6464, 0.7642, 0.9037], ["O", 0.0105, 0.5285, 0.9606], ["O", 0.9793, 0.9628, 0.9608], ["Sr", 0.4274, 0.0262, 0.7477], ["O", 0.2186, 0.8514, 0.7207], ["O", 0.3234, 0.6756, 0.8413], ["O", 0.276, 0.1407, 0.9583], ["O", 0.8279, 0.6401, 0.7651], ["O", 0.925, 0.0024, 0.8418], ["O", 0.4687, 0.47, 0.9018], ["Sr", 0.7317, 0.9937, 0.8684], ["O", 0.8312, 0.6686, 0.67], ["Sr", 0.4894, 0.7103, 0.699], ["O", 0.4668, 0.4746, 0.667], ["Hf", 0.3542, 0.2673, 0.8771], ["O", 0.6001, 0.7586, 0.8392], ["O", 0.4962, 0.4789, 0.9587], ["Hf", 0.1636, 0.6753, 0.6937], ["O", 0.2205, 0.306, 0.7906], ["O", 0.4646, 0.9408, 0.8039], ["O", 0.2518, 0.6018, 0.7227], ["O", 0.9742, 0.6068, 0.7182], ["Hf", 0.6001, 0.4257, 0.9289], ["Hf", 0.8189, 0.8076, 0.9298], ["O", 0.8679, 0.0412, 0.7186], ["Sr", 0.0977, 0.1075, 0.7534], ["O", 0.6843, 0.3514, 0.9576], ["Hf", 0.0518, 0.7062, 0.9404], ["O", 0.914, 0.0911, 0.7867], ["O", 0.3122, 0.689, 0.665], ["O", 0.2507, 0.832, 0.9125], ["O", 0.186, 0.3432, 0.9628], ["O", 0.0124, 0.8948, 0.7192], ["O", 0.4729, 0.9868, 0.9559], ["Hf", 0.4616, 0.3307, 0.6932], ["O", 0.2091, 0.2786, 0.9097], ["Sr", 0.844, 0.3056, 0.9246], ["Sr", 0.8372, 0.814, 0.8066], ["O", 0.2344, 0.0552, 0.8935], ["O", 0.9528, 0.7833, 0.8513], ["O", 0.6818, 0.838, 0.9585]]}, "definitions": "The barrier for holes is the channel's valence edge less the insulator's, and that for electrons is the insulator's conduction edge less the channel's. By our own rule, the glass's valence edge passes over one filled level for every 20 anions, which in oxides usually puts it 0.2 to 0.7 eV under the highest, and with nitrogen can put it further. Its conduction edge passes over up to as many empty levels that are spread over fewer than ten atoms.", "run_times": ["r²SCAN and HSE06 on the channel's crystal (4 atoms): 11 s on 16 vCPUs (Intel Xeon).", "melt, quench and vibrations of the glass with PET-MAD, 6 runs (98 atoms): 1,876 to 2,606 s each on 4 vCPUs (AMD EPYC).", "r²SCAN relaxation of the glass in the DFT code, 6 runs (98 atoms): 123 to 429 s each on 16 vCPUs (AMD EPYC, Intel Xeon).", "levels of the glass in the DFT code, once with HSE06 and twice with dielectric-dependent PBE0, 6 runs (98 atoms): 647 to 1,351 s each on 16 vCPUs (AMD EPYC, Intel Xeon).", "melt and quench of the insulator on the channel with PET-MAD, 10 runs (275 atoms): 570 to 1,622 s each on 16 vCPUs (AMD EPYC, Intel Xeon).", "r²SCAN relaxation of the stack in the DFT code, 10 runs (365 atoms): 509 to 1,015 s each on 16 vCPUs (AMD EPYC, Intel Xeon)."]}